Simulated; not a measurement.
{"material": "amorphous SiO₂/largely crystalline HfO₂ with an oxide layer of 50% In and 50% Sr", "family": "dipole layers between amorphous silica and largely crystalline hafnia", "design": {"dopant": "Sr", "codopant": "In", "share": 50}, "added_cations_1e14_per_cm2": {"In": 3.63, "Sr": 3.63}, "method": "Learned potentials made this structure. NEP89 quenched the two films, and PET-MAD relaxed them, and then, with every mass set to 25 u, melted the middle of the stack at 5000 K, held it at 3200 K for 4.5 ps, cooled it to 1400 K in 9 ps and then to 100 K, and relaxed it. r²SCAN at 500 eV (PAW, Γ point, dipole correction) then relaxed it for up to 12 steps, towards 0.12 eV/Å. Atoms tagged 0 stayed where the potentials put them, and those tagged 2 moved as one body. The undoped stacks' and crystalline oxides' values were calculated beforehand in the DFT code, with the same PAW files. A threshold shift is the vacuum step of a blank, which is the same stack with a layer of HfO₂, less this stack's.", "check_against_measurements": "This method missed its check: for six elements, differences between mean shifts were 0.32 V off, where 0.25 was allowed and predicting no change gives 0.44. That supports a large change's direction, and not its size. The other quantities are unchecked. No measured shift was compared for In. Measured with Sr alone, in other stacks: the most negative of five caps of unknown dose (Kirsch et al., Applied Physics Letters, 2008), whose shifts were 0.25 to 0.6 V in size (Sivasubramani et al., VLSI Symposium 2007).", "limits": "There is no silicon channel, gate metal or fixed charge, and the layer was put at the interface by hand. The potentials have no explicit long-range electrostatics. PET-MAD's energies favour large dipoles more than r²SCAN's do, so it probably exaggerates differences between layers. The slab's free faces can set its gap. The melt's height is fixed by an assumed volume for each oxide, which the added thickness mostly repeats.", "note": "This is one small glass. Its step scatters from glass to glass by 0.6 to 1.2 V, depending on the layer, so only the mean of many is a prediction. A state's shares are as the DFT code divides it among the atoms, and another division would give other shares.", "zero_of_the_shifts": "The blank only adds HfO₂ to HfO₂, which should shift nothing, yet its vacuum step lies 0.26 ± 0.05 V from that of the stack with no layer, for an unknown cause. So the zero of these shifts is unsure by about that much, and those from the blank were mostly more negative than the measured ones.", "threshold_shift_of_all_cells_V": {"mean": -0.814, "standard_error": 0.07, "cells": 127, "mean_from_the_stack_with_no_layer": -0.549}, "r2SCAN": {"vacuum_step_hafnia_less_silica_eV": -0.735, "slab_gap_eV": 3.904, "highest_filled_state_shares": {"O": 0.95, "Si": 0.0, "Hf": 0.04, "In": 0.0, "Sr": 0.0}, "lowest_empty_state_shares": {"O": 0.6, "Si": 0.04, "Hf": 0.09, "In": 0.24, "Sr": 0.03}, "threshold_shift_V": -1.094, "largest_force_left_eV_per_angstrom": 0.109, "dopants": {"In": {"effective_coordination_number": 5.42, "oxygen_bond_angstrom": 2.158, "share_of_its_oxygens_on_Si": 0.47, "share_of_its_oxygens_on_Hf": 0.58}, "Sr": {"effective_coordination_number": 5.33, "oxygen_bond_angstrom": 2.53, "share_of_its_oxygens_on_Si": 0.65, "share_of_its_oxygens_on_Hf": 0.4}}, "Si_O_Si_bridges": 41, "oxygens_on_one_Si": 14, "O_O_bonds": 0}, "structure_from_the_learned_potentials": {"cell_angstrom": [10.5, 10.5, 29.0], "elements": "O O Si O O Si O O O O Si Si O Si O O Si Si Si O Si O O O Si Si O O O O Si Si O O O O Si O O O O O Si O Si Si O Si O O O O Si O O O O O O O O Si O Si Si Si O O Si O O O O O Hf O O O O O O Hf Hf Hf Hf O Hf Hf O O O O O O O Hf O Hf O O O O O O Hf O Hf Hf O O Hf O Hf O O O O O Hf Hf Hf O O Hf O O O Hf O O O Hf Hf O O Hf O O O O Hf Hf O O In O O Sr O In O O O Sr O O O Sr In In Sr O", "tags": "100111001101111001110010100101000110100000010100001100010110011111110101211221212111122111112222212112211222112221221111111122221112212212112222111111111111111111", "positions_angstrom": [[8.423, 6.561, 12.999], [4.109, 6.675, 7.379], [1.584, 4.051, 7.902], [0.653, 10.361, 13.153], [6.315, 5.905, 11.416], [2.258, 5.658, 10.5], [2.352, 7.379, 5.626], [8.678, 5.124, 7.519], [3.515, 1.553, 10.448], [8.878, 3.287, 9.613], [1.629, 8.667, 6.346], [6.858, 6.018, 13.011], [2.165, 6.987, 17.689], [1.893, 8.728, 9.552], [5.34, 1.436, 12.495], [1.655, 8.47, 7.972], [7.398, 9.168, 8.435], [10.395, 10.38, 14.628], [6.955, 0.141, 10.714], [3.288, 2.76, 12.848], [3.836, 0.393, 6.204], [2.869, 3.189, 7.434], [1.802, 1.982, 15.005], [0.127, 3.354, 7.738], [3.099, 2.828, 14.498], [7.943, 5.652, 6.155], [7.91, 9.407, 5.335], [0.86, 9.515, 10.526], [6.96, 10.434, 7.515], [1.962, 7.234, 10.135], [5.672, 6.67, 7.799], [6.789, 10.482, 5.894], [5.194, 10.15, 5.654], [3.337, 9.504, 9.762], [9.507, 1.224, 14.957], [5.534, 3.272, 6.56], [10.448, 10.319, 11.643], [0.074, 8.82, 5.858], [6.182, 8.06, 8.494], [6.534, 6.389, 6.467], [7.602, 4.289, 5.283], [2.514, 9.981, 5.952], [3.943, 3.288, 6.205], [5.666, 0.43, 9.768], [9.007, 8.393, 6.061], [5.572, 10.441, 13.146], [3.984, 0.674, 7.809], [2.973, 6.073, 6.373], [8.116, 2.613, 7.186], [3.692, 1.853, 5.45], [1.768, 5.546, 11.996], [1.763, 4.502, 9.478], [9.042, 3.619, 8.034], [3.614, 4.779, 5.55], [7.008, 1.477, 5.25], [3.008, 4.375, 14.79], [8.846, 6.849, 5.508], [3.912, 5.784, 10.476], [7.669, 1.52, 11.168], [8.65, 8.45, 7.659], [5.913, 5.393, 8.767], [4.098, 0.42, 9.409], [10.257, 1.299, 10.963], [9.072, 2.43, 11.001], [4.284, 2.38, 11.637], [5.388, 5.109, 10.355], [9.049, 9.641, 11.954], [5.149, 3.558, 10.872], [7.038, 2.917, 6.02], [7.909, 9.708, 9.817], [1.665, 5.462, 7.124], [4.194, 2.068, 15.528], [0.467, 6.01, 23.744], [0.804, 5.35, 16.202], [2.764, 4.306, 19.603], [8.108, 7.751, 21.735], [5.387, 0.756, 21.93], [6.868, 0.002, 14.103], [8.152, 2.5, 23.69], [0.986, 10.023, 15.826], [0.462, 2.51, 23.749], [2.826, 7.668, 19.519], [8.393, 7.775, 19.599], [0.351, 5.82, 18.176], [2.763, 0.596, 16.3], [0.46, 9.513, 23.75], [6.86, 4.251, 23.317], [5.304, 5.839, 18.301], [9.414, 9.564, 20.132], [9.246, 9.207, 14.893], [9.109, 0.399, 17.766], [3.81, 9.45, 16.608], [8.108, 4.249, 21.732], [8.152, 9.496, 23.695], [5.387, 4.256, 21.927], [1.61, 7.761, 23.321], [0.137, 0.758, 21.933], [2.79, 0.683, 19.595], [2.857, 7.767, 21.734], [1.563, 0.989, 17.926], [6.285, 9.658, 11.857], [8.107, 0.748, 21.737], [5.387, 7.759, 21.929], [6.408, 1.096, 18.618], [5.466, 2.505, 17.411], [0.135, 7.761, 21.934], [4.272, 2.506, 22.216], [6.858, 7.751, 23.32], [1.684, 9.349, 19.37], [3.624, 2.496, 20.105], [1.608, 0.761, 23.324], [8.157, 5.995, 23.69], [9.523, 2.505, 22.218], [4.073, 0.992, 17.958], [5.711, 2.504, 23.744], [2.903, 9.512, 23.694], [1.145, 3.914, 18.628], [8.895, 2.487, 19.959], [8.144, 4.385, 19.461], [2.811, 5.9, 16.031], [8.121, 0.606, 19.562], [9.793, 7.703, 18.106], [3.056, 7.253, 14.666], [5.336, 9.675, 18.217], [2.858, 4.259, 21.731], [2.908, 6.011, 23.685], [2.905, 2.514, 23.693], [9.525, 6.005, 22.218], [6.109, 7.423, 13.61], [9.192, 4.586, 17.857], [9.395, 5.957, 20.111], [9.521, 9.508, 22.221], [6.856, 0.751, 23.321], [4.151, 5.862, 20.05], [5.714, 6.004, 23.741], [4.275, 6.008, 22.212], [1.596, 6.085, 19.896], [0.137, 4.256, 21.933], [4.912, 6.299, 16.408], [6.916, 2.101, 16.186], [1.612, 4.258, 23.319], [4.27, 9.508, 22.22], [5.71, 9.504, 23.748], [2.858, 0.765, 21.738], [4.92, 8.167, 15.347], [7.009, 9.246, 19.351], [7.074, 6.305, 19.137], [3.578, 7.608, 12.432], [6.441, 9.206, 16.57], [7.842, 0.173, 16.034], [4.116, 9.731, 20.051], [6.593, 4.694, 13.799], [9.206, 3.375, 12.272], [10.466, 5.122, 13.413], [4.32, 9.66, 13.716], [3.9, 4.292, 17.838], [4.672, 7.79, 18.576], [10.452, 2.687, 16.9], [8.001, 8.6, 13.331], [0.246, 9.566, 17.88], [7.414, 2.551, 13.775], [6.376, 3.941, 18.52]]}, "structure_after_r2SCAN": {"cell_angstrom": [10.5, 10.5, 29.0], "elements": "O O Si O O Si O O O O Si Si O Si O O Si Si Si O Si O O O Si Si O O O O Si Si O O O O Si O O O O O Si O Si Si O Si O O O O Si O O O O O O O O Si O Si Si Si O O Si O O O O O Hf O O O O O O Hf Hf Hf Hf O Hf Hf O O O O O O O Hf O Hf O O O O O O Hf O Hf Hf O O Hf O Hf O O O O O Hf Hf Hf O O Hf O O O Hf O O O Hf Hf O O Hf O O O O Hf Hf O O In O O Sr O In O O O Sr O O O Sr In In Sr O", "tags": "100111001101111001110010100101000110100000010100001100010110011111110101211221212111122111112222212112211222112221221111111122221112212212112222111111111111111111", "positions_angstrom": [[8.456, 6.634, 12.866], [4.109, 6.675, 7.379], [1.584, 4.051, 7.902], [0.752, 10.447, 13.036], [6.282, 5.949, 11.381], [2.25, 5.671, 10.495], [2.352, 7.379, 5.626], [8.678, 5.124, 7.519], [3.515, 1.549, 10.386], [8.873, 3.354, 9.609], [1.629, 8.667, 6.346], [6.9, 6.093, 12.944], [2.247, 7.08, 17.47], [1.942, 8.74, 9.533], [5.379, 1.488, 12.395], [1.655, 8.47, 7.972], [7.398, 9.168, 8.435], [10.46, 10.454, 14.487], [7.001, 0.204, 10.663], [3.283, 2.782, 12.716], [3.836, 0.393, 6.204], [2.869, 3.189, 7.434], [1.843, 2.121, 14.904], [0.127, 3.354, 7.738], [3.154, 2.911, 14.358], [7.943, 5.652, 6.155], [7.91, 9.407, 5.335], [0.924, 9.603, 10.435], [6.96, 10.434, 7.515], [1.979, 7.261, 10.143], [5.672, 6.67, 7.799], [6.789, 10.482, 5.894], [5.194, 10.15, 5.654], [3.416, 9.473, 9.746], [9.564, 1.291, 14.784], [5.534, 3.272, 6.56], [10.522, 10.406, 11.552], [0.074, 8.82, 5.858], [6.182, 8.06, 8.494], [6.534, 6.389, 6.467], [7.602, 4.289, 5.283], [2.514, 9.981, 5.952], [3.943, 3.288, 6.205], [5.706, 0.492, 9.728], [9.007, 8.393, 6.061], [5.622, 10.508, 13.055], [3.984, 0.674, 7.809], [2.973, 6.073, 6.373], [8.116, 2.613, 7.186], [3.692, 1.853, 5.45], [1.78, 5.56, 11.988], [1.75, 4.515, 9.472], [9.042, 3.619, 8.034], [3.614, 4.779, 5.55], [7.008, 1.477, 5.25], [3.156, 4.464, 14.602], [8.846, 6.849, 5.508], [3.901, 5.777, 10.427], [7.726, 1.567, 11.131], [8.65, 8.45, 7.659], [5.913, 5.393, 8.767], [4.136, 0.413, 9.392], [10.316, 1.382, 10.871], [9.122, 2.489, 10.975], [4.301, 2.395, 11.544], [5.38, 5.121, 10.329], [9.132, 9.716, 11.873], [5.174, 3.563, 10.795], [7.038, 2.917, 6.02], [7.943, 9.747, 9.784], [1.665, 5.462, 7.124], [4.268, 2.127, 15.335], [0.543, 6.109, 23.511], [0.876, 5.447, 15.96], [2.843, 4.404, 19.375], [8.183, 7.85, 21.503], [5.463, 0.855, 21.698], [6.93, 0.083, 13.983], [8.228, 2.598, 23.457], [1.059, 10.118, 15.675], [0.538, 2.609, 23.516], [2.92, 7.763, 19.292], [8.468, 7.869, 19.372], [0.426, 5.918, 17.948], [2.833, 0.685, 16.134], [0.536, 9.611, 23.518], [6.935, 4.349, 23.084], [5.398, 5.931, 18.089], [9.505, 9.664, 19.892], [9.33, 9.268, 14.76], [9.185, 0.51, 17.575], [3.861, 9.536, 16.462], [8.183, 4.347, 21.499], [8.228, 9.595, 23.463], [5.462, 4.354, 21.694], [1.685, 7.86, 23.089], [0.213, 0.857, 21.7], [2.868, 0.783, 19.391], [2.933, 7.866, 21.502], [1.624, 1.09, 17.759], [6.331, 9.699, 11.781], [8.183, 0.846, 21.504], [5.462, 7.858, 21.696], [6.464, 1.2, 18.469], [5.536, 2.605, 17.253], [0.211, 7.859, 21.702], [4.347, 2.605, 21.984], [6.934, 7.85, 23.087], [1.774, 9.434, 19.166], [3.714, 2.599, 19.873], [1.683, 0.859, 23.092], [8.232, 6.094, 23.458], [9.598, 2.604, 21.986], [4.14, 1.089, 17.763], [5.786, 2.603, 23.511], [2.979, 9.611, 23.462], [1.232, 4.017, 18.384], [8.991, 2.589, 19.728], [8.233, 4.487, 19.234], [2.894, 5.982, 15.826], [8.191, 0.715, 19.36], [9.864, 7.793, 17.875], [3.12, 7.348, 14.484], [5.416, 9.774, 18.049], [2.934, 4.357, 21.498], [2.984, 6.11, 23.453], [2.981, 2.612, 23.46], [9.6, 6.103, 21.985], [6.166, 7.507, 13.511], [9.264, 4.683, 17.62], [9.484, 6.055, 19.877], [9.596, 9.606, 21.989], [6.932, 0.85, 23.089], [4.232, 5.955, 19.824], [5.79, 6.103, 23.508], [4.351, 6.106, 21.98], [1.676, 6.182, 19.664], [0.212, 4.354, 21.7], [4.996, 6.387, 16.206], [6.996, 2.189, 16.055], [1.688, 4.357, 23.087], [4.346, 9.607, 21.987], [5.785, 9.602, 23.515], [2.934, 0.864, 21.505], [4.976, 8.262, 15.22], [7.094, 9.348, 19.156], [7.181, 6.402, 18.873], [3.732, 7.662, 12.279], [6.515, 9.293, 16.403], [7.916, 0.256, 15.88], [4.186, 9.822, 19.836], [6.664, 4.786, 13.761], [9.253, 3.43, 12.243], [10.482, 5.222, 13.424], [4.36, 9.741, 13.61], [3.983, 4.387, 17.616], [4.775, 7.878, 18.378], [10.497, 2.748, 16.728], [8.059, 8.667, 13.219], [0.309, 9.661, 17.718], [7.437, 2.637, 13.676], [6.455, 4.036, 18.333]]}, "run_times": ["melt and quench of 2 cells with the learned potential PET-MAD, 64 runs (162 atoms): 3,182 to 5,678 s each on 4 vCPUs (AMD EPYC, Intel Xeon).", "r²SCAN relaxation, 128 runs (162 atoms): 132 to 921 s each on 16 vCPUs (AMD EPYC, Intel Xeon).", "HSE06 single point, 4 runs (162 atoms): 503 to 770 s each on 16 vCPUs (AMD EPYC)."]}